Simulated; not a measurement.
{"formula": "TaNbSi2As2", "space_group": "P4mm", "property": "optical response and colour of a metal", "method": {"name": "r²SCAN", "program": "dft", "known_error": "In our tests on 21 metals, its reflectance near 633 nm missed the measured one by 4 percentage points in the median, but by 19 to 28 in copper, TiN and AuAl₂, and in an earlier test by 38 in VN."}, "notes": ["The spectrum is that of independent particles, without local fields or spin–orbit coupling. The free electrons' damping isn't calculated, but taken as 0.1 eV. The transitions between bands are smeared by 0.1 eV, and their lifetimes, which would smooth peaks and dips, are left out.", "A reflectance is a flat surface's at normal incidence, and the colour is that of its mirror reflection in daylight. They and ε are means over polarisations. The film is free-standing and has that mean ε, and the sunlight is AM1.5G. The sphere is far smaller than the wavelength, and a value for a range is a mean over photon energy.", "The lowest plasmon is taken as the first energy at which ε₁ rises through zero with an ε₂ under 2, or under 5 if that zero is sharp. The strongest peak of energy loss can lie far higher. Over 8 eV ε₁ often grazes zero, so the plasmon can be many eV wide, and another zero could have counted. Its energy hasn't been tested against measurement."], "values": {"unscreened_plasma_energy_of_free_electrons_eV": 2.47, "polarisation_of_plasmon_and_onset": "none, as they are those of the mean ε", "lowest_plasmon_eV": 20.5, "interband_onset_eV": null, "reflectance_percent": {"450 nm": 53, "550 nm": 48, "633 nm": 48, "650 nm": 47}, "permittivity_at_633_nm": {"ε1": 19, "ε2": 17}, "interband_ε2": {"0.5 eV": 29, "0.75 eV": 23, "1 eV": 18, "1.25 eV": 16, "1.5 eV": 13, "2 eV": 17, "3 eV": 26, "5 eV": 16}, "colour_CIELAB": {"L*": 75, "a*": 1, "b*": -4, "C*": 5}, "sunlight_absorbed_by_an_opaque_piece_percent": 51, "daylight_through_a_10_nm_film_percent": 21, "width_of_hyperbolic_range_eV": 0.0, "absorption_of_a_small_sphere_in_water_um2_per_um3": {"400 to 700 nm": 6.5, "700 to 1350 nm": 3.7}, "mean_interband_ε2_from_800_to_2500_nm": 19}, "structure": {"cell": {"a": 3.502, "c": 7.893}, "sites": [["Ta", "1a", 0, 0, 0], ["Nb", "1b", 0.5, 0.5, 0.4911], ["Si", "2c", 0.5, 0, 0.7462], ["As", "1a", 0, 0, 0.3582], ["As", "1b", 0.5, 0.5, 0.1322]], "relaxed_in": "r²SCAN", "starting_structure": "a calculated one from the Open Quantum Materials Database"}, "ground_state": {"method": "r²SCAN", "program": "dft", "energy_above_hull_meV_per_atom": 0, "magnetic_order": "none"}, "notes_on_the_results": {"notes": ["The free electrons' plasma energy is 2.47 eV (2.4 across c and 2.5 along c). The mean ε₁ first rises through zero at 0.54 eV, but with an ε₂ of 32 that is too damped to count as a plasmon. The lowest zero that is sharp, or has little loss, is the plasmon at 20.50 eV.", "Up to 8 eV, the mean ε₂ of the transitions between bands has a local peak of 27 at 2.9 eV. It is already over 1 at 0.3 eV, the lowest energy that is looked at, so no onset is given. A clear window, in which it stays under 1 just above the plasmon, is looked for only where the plasmon lies under 5 eV.", "At 633 nm, depending on the polarisation, it reflects 47% across c and 50% along c, a contrast of 3 points.", "The absorption of a small sphere of it in water has no strong, clear peak between 0.5 and 5 eV, but rises to 30 μm² per μm³ by 5 eV. The sphere's plasmon needs ε₁ near −3.5 and a small ε₂.", "From 3.73 eV to 4.32 eV, ε₁ is negative for one polarisation and positive for another, and that is the widest of several such stretches. But to count as hyperbolic it has to be larger in size than ε₂ in both, and no such range is 0.05 eV wide. Within that stretch it comes nearest at 3.84 eV, where ε is 3.6 + 18i across c and −0.93 + 20i along c."]}, "run_times": {"this_property": ["r²SCAN single point with independent-particle optics (6 atoms, 576 k-points, 73 bands, k·p interpolation between the k-points): 40 s on 4 vCPUs (AMD EPYC)."]}}